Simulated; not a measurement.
{"formula": "Y4Co4Al", "space_group": "C2/m", "property": "altermagnetism and spin splitting", "method": {"name": "r²SCAN", "program": "dft", "known_error": "Its classing of a given order agreed with a second analysis for all 137 antiferromagnets in our tests, so it is as sure as the calculated order and structure."}, "notes": ["The remaining notes are on the crystal's structure and ground state.", "r²SCAN puts the magnetic metals Cr, Fe and Co too low in energy beside many of their compounds, so one that has been made can seem unstable, most of all where that element is among its competing phases.", "r²SCAN can give a metal moments that are too large, or that the real one lacks, and can choose the wrong order."], "caution": "The crystal's structure or ground state is in some doubt; see the notes after the results.", "values": {"is_altermagnet": false, "largest_spin_moment_within_a_sphere_μB": 1.38}, "structure": {"cell": {"a": 10.289, "b": 4.172, "c": 8.784, "beta": 109.4}, "sites": [["Y", "4i", 0.1108, 0, 0.3826], ["Y", "4i", 0.2405, 0, 0.8389], ["Co", "4i", 0.4198, 0, 0.3772], ["Co", "4i", 0.4668, 0, 0.1444], ["Al", "2a", 0, 0, 0]], "relaxed_in": "r²SCAN", "starting_structure": "a guess, made by putting other elements into another crystal's structure, and relaxing or resizing it with learned potentials"}, "ground_state": {"method": "r²SCAN", "program": "dft", "energy_above_hull_meV_per_atom": 14, "magnetic_order": "antiferromagnetic", "kind_of_order_is_decided_in_this_method": false}, "notes_on_the_results": {"notes": ["In the calculated order, spins are parallel out to 2.25 Å, and opposed in all of the Co2–Co2 pairs at 2.84 Å and in none of the Co1–Co2 pairs at 3.97 Å. An element's sites are numbered as they come in the structure. The real crystal's pattern can be another.", "It isn't an altermagnet, since a translation takes one spin's atoms to the other's, which makes the two spins' bands the same at every k-point. None of the orders that were searched is one.", "The remaining notes are on the crystal's structure and ground state.", "The magnetic order is undecided, since the lowest states are too close to rank with confidence.", "In its magnetic order, a distortion strains the crystal by up to 0.6% and shifts atoms by up to 0.02 Å, which is averaged out in the structure that is given."]}}